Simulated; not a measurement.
{"formula": "C14H16Ag2F6N6O8S2", "space_group": "C2/m", "property": "orbital make-up of the electronic states", "method": {"name": "r²SCAN+rVV10, with Löwdin's projections of the states", "program": "our DFT code", "known_error": "In our tests on 61 crystals, our DFT code and VASP agreed within 0.05 eV on a centre and 1 point on a share nine times in ten, but another choice of orbitals often changes a share by 10 to 60% of itself, and typically moves a centre by 0.1 eV, or by 0.3 for an early metal's d and 0.7 for a metal's p."}, "notes": ["Our DFT code projects the states on free atoms' orbitals, made orthogonal by Löwdin's method, and our own script averages over energy, so counts and shares are approximate.", "A shell's centre is the mean energy of the middle 80% of its filled states, over all its element's atoms, and its marks are the means around their 10% and 90% points. Its count includes its share of the bonds, so a formally empty shell has one too.", "Energies are from the valence-band top, and states are counted down to −12 eV. A shell may have gaps between its marks, so its centre is a mean and needn't be a level. Weight in a distant band can pull a mark far out, and the centre too.", "The shares of the highest filled and the lowest empty state are means over any states that are degenerate with them. Those within 0.3 eV can differ, since a flatter band nearby can outweigh that state.", "The rest of the states lies in shells that aren't named, such as most elements' outer s, or in no orbital, as between the atoms. Most metals' empty p shells aren't projected on, so their neighbours' counts and shares take in part of that weight.", "The remaining notes are on the crystal's structure and ground state.", "r²SCAN+rVV10 puts Cu's and Ag's filled d levels too high, so such a compound's gap is typically 0.6 to 1.1 eV too narrow, and can close."], "caution": "Some of these results are doubtful; see the notes after them.", "values": {"filled_shells": {"Ag 4d": {"electrons_per_atom": 9.8, "centre_eV": -2.15, "lower_mark_eV": -4.0, "upper_mark_eV": -0.8}, "C 2p": {"electrons_per_atom": 2.3, "centre_eV": -6.22, "lower_mark_eV": -9.7, "upper_mark_eV": -2.4}, "O 2p": {"electrons_per_atom": 4.9, "centre_eV": -4.49, "lower_mark_eV": -8.3, "upper_mark_eV": -2.2}, "N 2p": {"electrons_per_atom": 3.2, "centre_eV": -5.21, "lower_mark_eV": -8.9, "upper_mark_eV": -2.0}, "H 1s": {"electrons_per_atom": 0.5, "centre_eV": -7.04, "lower_mark_eV": -9.2, "upper_mark_eV": -4.5}, "S 3p": {"electrons_per_atom": 1.4, "centre_eV": -7.6, "lower_mark_eV": -11.1, "upper_mark_eV": -5.7}, "F 2p": {"electrons_per_atom": 5.1, "centre_eV": -7.35, "lower_mark_eV": -10.8, "upper_mark_eV": -5.5}}, "shares_within_0.3_eV_of_the_valence_band_top_percent": {"Ag 4d": 50, "N 2p": 25, "C 2p": 6, "H 1s": 3, "O 2p": 2, "the rest": 15}, "shares_within_0.3_eV_of_the_conduction_band_bottom_percent": {"N 2p": 52, "C 2p": 39, "Ag 4d": 3, "the rest": 5}, "shares_of_the_highest_filled_state_percent": {"Ag 4d": 46, "N 2p": 26, "C 2p": 7, "H 1s": 4, "O 2p": 1, "the rest": 16}, "shares_of_the_lowest_empty_state_percent": {"N 2p": 50, "C 2p": 39, "Ag 4d": 4, "H 1s": 1, "the rest": 6}}, "structure": {"cell": {"a": 18.407, "b": 7.132, "c": 8.982, "beta": 99.8}, "sites": [["Ag", "4i", 0.173, 0, 0.3019], ["C", "4i", -0.0031, 0, 0.8507], ["C", "4i", 0.0639, 0, 0.9485], ["C", "4i", 0.3668, 0, 0.0829], ["C", "8j", 0.1167, 0.403, 0.3247], ["C", "8j", 0.242, 0.4028, 0.3416], ["O", "4i", 0.0853, 0, 0.5062], ["O", "4i", 0.3207, 0, 0.3401], ["O", "8j", 0.0657, 0.3283, 0.6777], ["N", "4i", 0.067, 0, 0.0978], ["N", "8j", 0.1793, 0.3057, 0.3314], ["H", "4i", -0.0063, 0, 0.729], ["H", "4i", 0.1156, 0, 0.906], ["H", "8j", 0.0655, 0.326, 0.3191], ["H", "8j", 0.0744, 0.1092, 0.5633], ["H", "8j", 0.2073, 0.1764, 0.6505], ["S", "4i", 0.3918, 0, 0.2907], ["F", "4i", 0.4273, 0, 0.019], ["F", "8j", 0.1734, 0.3482, 0.965]], "relaxed_in": "r²SCAN+rVV10", "starting_structure": "a measured one from the Crystallography Open Database"}, "ground_state": {"method": "r²SCAN+rVV10", "program": "our DFT code", "energy_above_hull_meV_per_atom": 299, "magnetic_order": "none"}, "notes_on_the_results": {"notes": ["What a shell has below the lowest energy that is counted, as in the 2s bands of N, O and F, is left out, so its count can be short. That limit may run through a band here, so the marks and centres of S 3p and F 2p may depend on it.", "The remaining notes are on the crystal's structure and ground state.", "Its volume ends 8% smaller than in the measured structure from which it began. The calculation leaves out thermal and zero-point expansion."]}, "run_times": {"this_property": ["Our DFT code, r²SCAN+rVV10 single point with density of states (54 atoms, 48 k-points, 567-point k-mesh for the density of states): 2.0 min on 16 vCPUs (AMD EPYC)."]}}